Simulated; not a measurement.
{"formula": "Sn(PO4)F", "space_group": "Pnma", "property": "electronic permittivity and Born charges", "method": {"name": "HSE06 perturbation theory, with the ions held, on the structure from r²SCAN", "program": "dft", "known_error": "In our tests of HSE06 on 19 crystals without moments, the electronic permittivity was typically 2% from the measured one, and at worst 35% too low."}, "notes": ["The indices and the reflectance, at normal incidence, hold well below the gap and above the vibrations, and the polarisability is by Clausius and Mossotti's relation. A single permittivity is a mean over directions, and the single index and the reflectance follow from the mean electronic permittivity. The principal indices are listed lowest first, and the birefringence is their spread.", "Tensors have x along a and y in the plane of a and b, and a Born tensor is that of the atom at its site's listed position, with a row for each direction of the field. An element's sites are numbered in the structure's order.", "The structure's stability wasn't tested in HSE06.", "The values leave out spin–orbit coupling.", "The remaining notes are on the crystal's structure and ground state.", "The gap in r²SCAN is typically 20 to 30% too narrow, by our tests."], "structure": {"cell": {"a": 7.731, "b": 6.4, "c": 7.254}, "sites": [["Sn", "4c", 0.1264, 0.25, 0.248], ["P", "4c", 0.3732, 0.25, 0.6285], ["O", "4c", 0.0399, 0.25, 0.9872], ["O", "4c", 0.2111, 0.25, 0.5077], ["O", "8d", 0.1284, 0.5607, 0.2575], ["F", "4c", 0.3775, 0.25, 0.1536]], "relaxed_in": "r²SCAN", "starting_structure": "a calculated one from the Materials Project"}, "values": {"electronic_permittivity": 2.64, "refractive_index": 1.62, "principal_refractive_indices": [1.59, 1.61, 1.67], "birefringence": 0.081, "reflectance_below_the_gap": 0.057, "electronic_polarisability_Å3_per_formula_unit": 7.56, "electronic_permittivity_tensor": [[2.53, 0, 0], [0, 2.79, 0], [0, 0, 2.59]], "born_charges_e": [{"site": "Sn", "mean": 4.28, "tensor": [[4.35, 0, 0.59], [0, 4.5, 0], [0.41, 0, 4.0]]}, {"site": "P", "mean": 3.81, "tensor": [[3.58, 0, -0.01], [0, 4.12, 0], [0.21, 0, 3.74]]}, {"site": "O1", "mean": -1.66, "tensor": [[-1.92, 0, -0.86], [0, -1.19, 0], [-0.81, 0, -1.88]]}, {"site": "O2", "mean": -1.7, "tensor": [[-1.89, 0, -0.87], [0, -1.05, 0], [-1.04, 0, -2.16]]}, {"site": "O3", "mean": -1.75, "tensor": [[-1.02, 0, -0.08], [0.02, -2.81, 0.83], [-0.04, 0.72, -1.43]]}, {"site": "F", "mean": -1.22, "tensor": [[-2.07, 0, -0.03], [0, -0.75, 0], [-0.23, 0, -0.84]]}]}, "ground_state": {"method": "r²SCAN", "program": "dft", "energy_above_hull_meV_per_atom": 0, "magnetic_order": "none"}, "run_times": {"this_property": ["HSE06 single point (28 atoms, 8 k-points): 17 s on 16 vCPUs (AMD EPYC).", "HSE06 DFPT permittivity and Born charges with their ground state (28 atoms, 8 k-points, further k-points of its own for the field's response): 80 s on 16 vCPUs (AMD EPYC).", "Together these used 26 vCPU-minutes."]}}